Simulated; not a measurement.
{"formula": "Nb3Cr3N", "space_group": "Fd-3m", "property": "dilute substitutional solute", "of": {"solute": "As"}, "method": {"name": "r²SCAN supercell, relaxed in a fixed cell and corrected for its strain", "program": "dft", "known_error": "In pure non-magnetic metals, plain r²SCAN missed 22 measured heats of solution by 0.13 eV on average and up to 0.5, 32 changes of volume by 0.6 Å³ and up to 3.8, with transition metals' the worst, and 18 bindings with a vacancy by 0.07 eV and up to 0.2, and all three heats at saturation were 0.3 to 0.7 eV too high; no compound was checked; no magnet was checked in this functional."}, "notes": ["One atom of As took the place of one of Cr or N or Nb in a ferrimagnetic supercell of 56 atoms that repeats every 8.1 Å, and the atoms were relaxed in the fixed cell. Each of four unlike sites was calculated.", "An element's sites are numbered in the order in which the structure lists them.", "The remaining notes are on the crystal's structure and ground state.", "r²SCAN can give a metal moments that are too large, or that the real one lacks, and can choose the wrong order.", "r²SCAN puts the magnetic metals Cr, Fe and Co too low in energy beside many of their compounds, so this crystal's energy above the hull may be too high."], "structure": {"origin_choice": 2, "cell": {"a": 11.461}, "sites": [["Nb", "48f", 0.4326, 0.125, 0.125], ["Cr", "16c", 0, 0, 0], ["Cr", "32e", 0.2039, 0.2039, 0.2039], ["N", "16d", 0.5, 0.5, 0.5]], "relaxed_in": "r²SCAN", "starting_structure": "a calculated one from the Materials Project"}, "values": {"replaces": "Cr", "site": ["Cr", "16c", 0, 0, 0], "heat_of_solution_from_its_element_eV": -1.68, "chemical_potential_of_the_replaced_atom_for_that_heat_from_its_element_eV": 0.0, "heat_of_solution_at_saturation_eV": 0.35, "change_of_volume_Å3_per_solute_atom": 0.6}, "ground_state": {"method": "r²SCAN", "program": "dft", "energy_above_hull_meV_per_atom": 107, "magnetic_order": "ferrimagnetic"}, "notes_on_the_results": {"notes": ["Its heat of solution on Cr1 is −1.68 eV, counted from black As (space group Cmce, not its usual form), so dissolving it gives off heat. By these energies the host lies above a mixture of other phases, and so can't grow in equilibrium. The conditions that those would set stand in for its growth, with a chemical potential, counted from the element at 0 K, of 0.00 eV for Cr. The heat would be −1.50 eV on Cr2, 1.62 eV on N and 1.75 eV on Nb. At saturation the heat on Cr1 is 0.35 eV, with chemical potentials, counted from the elements at 0 K, of −2.03 eV for As and 0.00 eV for Cr, in equilibrium with elemental Cr, elemental Nb and solid Nb₃As from the Materials Project. The higher the heat at saturation, the less dissolves. The host lies 107 meV per atom above its competing phases of other formulas, and is taken as level with them for the chemical potentials, which is a convention: setting them by the host and some of those phases could move a heat by many times that much.", "With the As on Cr1, relaxing moves the nearest atoms: 6 Cr by 0.05 Å outwards; 6 Nb by 0.03 Å inwards. The As stays on the site, and as nearest neighbours has 6 Cr at 2.50 Å and 6 Nb at 2.88 Å. By the cell's stress and the host's bulk modulus, each atom of As would swell the crystal by 0.6 Å³, or 5% of a mean atom's volume. The As has next to no moment. It changes the crystal's net moment by +0.85 μB.", "On Cr2 the As would change the volume by +0.1 Å³, and has 6 Cr at 2.52 to 2.60 Å and 6 Nb at 2.76 to 2.91 Å. On N it would change the volume by +20.8 Å³, and has 6 Nb at 2.40 Å. On Nb it would change the volume by +1.5 Å³, ends 0.65 Å off the site, and has 6 Cr at 2.49 to 2.82 Å, 2 N at 2.66 Å and 4 Nb at 2.89 Å.", "No site between the atoms was calculated. Each cell was relaxed again after the As had been pushed 0.3 Å off its place, so that no symmetry could hold it. That gained no more than 0.02 eV. A lower form may still have been missed. Zero-point motion and the entropy of vibrations are left out."]}, "run_times": {"this_property": ["Choice of a supercell: 2 s on 16 vCPUs (AMD EPYC).", "r²SCAN single point, 7 runs (spin-polarised): from 4.4 min to 11 min (both of those: 56 atoms, 196 k-points) on 16 vCPUs, summing to 44 min.", "r²SCAN relaxation in a fixed cell, 12 runs (56 atoms, 25 k-points, spin-polarised): from 40 s (5 steps) to 2.9 min (6 steps) on 16 vCPUs (AMD EPYC), summing to 24 min.", "Together these used 18 vCPU-hours.", "Its runs, timed or not, include those on the perfect crystal, but not any shared ones behind its elements' energies and its competing phases."]}}